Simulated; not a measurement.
{"step": "W(N(CH3)2)* → W(CH3NCH2)* + H*", "face": "tetragonal WSi₂(112)", "about": "Part of a network of reactions for the thermal atomic layer deposition of WSi2 on itself. The slab was cut from the crystal at rev-vdW-DF2's lattice (a = 3.226, c = 7.858 Å), and is 8.4 Å thick, with its lowest 57% of atoms held and Si outermost. In rev-vdW-DF2 it had the lowest surface energy of 19 endings of 9 low-index faces that aren't polar, each in its smallest cell, at chemical potentials midway between those of the film's equilibria with its two neighbouring solids. In rev-vdW-DF2's tests of this slab with Cl, CO and an adatom, a finer k-mesh than the energies' moved an energy of adsorption by up to 0.005 eV (0.3%), a wider cell (where the site was the same) by 0.04 eV (2.4%), and more held layers by 0.09 eV (5.5%), where the percentages are of those energies' mean size. Its outer atoms shift off their symmetric places, in patterns that lie within 0.02 eV a cell of one another. The film is taken to be this form of the crystal, though it may grow in another, or be amorphous.", "method": "Plane-wave PAW DFT in our DFT code. rev-vdW-DF2 made the structures and vibrations, from starts that learned potentials proposed, and r²SCAN+rVV10, optB88-vdW and RPBE are single points on those structures. optB88-vdW is close kin to rev-vdW-DF2, so their agreement shows little, and RPBE has no dispersion, so it binds large fragments too weakly. A star marks what is adsorbed. Each fragment is alone in its cell on a clean face, where a film that grows is crowded and rough. Energies are electronic, with no zero-point energy unless they say so. The slab is W24Si60, with its lowest 48 atoms held, in a cell of 1.24 nm² by 27.5 Å, with a dipole correction. Its k-mesh is 2×2 shifted for structures and 3×3 for energies, which are extrapolated from a Gaussian smearing of 0.2 eV. Each energy had a search for lower electronic states. rev-vdW-DF2's also tested for a magnet, and the other methods have spin only where it found one. Wavenumbers are with the slab held still, so by the reduced mass the stretch of a bond to one of its atoms is too low, by up to about half where that atom is much the lighter. Reactants and products are each at their lowest found, and apart, from runs that aren't among those timed here. Atoms count as bonded within 1.22 times the sum of their covalent radii plus 0.1 Å, and hollows of different stacking aren't told apart.", "search": "The learned potential PET-MAD began 18 scans and 40 guesses with the bonds half made, and refined the lowest, which it also tried at 24 other places. Another learned potential climbed from 32 copies of the lowest tops. DFT tried 3 of the lowest paths, and a lower one may exist. Moves between sites and conformers are taken to be faster than the step. One calculator jumped between all these structures, which is the likely cause of any warning on its trajectory's energy.", "known_errors": ["Against 15 barriers of small molecules on Ru, Rh, Ir and NiAl, derived from measurements (three are those of functionals that match molecular beams, one of them RPBE), the mean absolute error was 0.41 eV (46% of the mean size) in rev-vdW-DF2, 0.50 (55%) in r²SCAN+rVV10, 0.35 (39%) in optB88-vdW and 0.16 (18%) in RPBE. On average rev-vdW-DF2 put the 7 from the gas 0.56 eV (77%) too low, the 5 splittings on the surface 0.29 eV (31%) too low and the 3 recombinations 0.28 eV (22%) too high. In rev-vdW-DF2, 29 differences between them of over 0.2 eV (0.87 on average) were 58% off, and 86% had the right sign. So rev-vdW-DF2 missed our pass mark (0.2 eV and 25%, with differences under 50% off and 85% right in sign). RPBE met it. Trends between faces are barely tested. No measured case had a halogen, a precursor or a large ligand, or was on Mo or a silicide.", "In all 26 whole reactions that were checked against tabulated enthalpies (of metal halides, carbonyls and RuO₄), all four methods put the way from the gaseous precursor to the film too far uphill, by a mean 1.6 to 1.9 eV a molecule (47% to 57% of the mean size). Their spread doesn't show this error, and how it's shared among the steps is unknown.", "A random 162 steps were searched again on PET-MAD alone, about three times as hard and from another seed. In rev-vdW-DF2 its top was over 0.1 eV lower (about 14% of a typical barrier) in 24, and that much higher in 11. Only 10 of the lower ones were converged saddles that lead to the products, and those were at most 0.5 eV lower.", "As a test of the program alone, VASP made r²SCAN+rVV10 single points on the same structures for 1099 steps of smaller fragments without spin. Its barriers differed from our DFT code's by a mean 0.004 eV (0.6% of their mean size), and by at most 0.03."], "outcome": "The top is a saddle that was converged on DFT's forces, with a negative curvature along its mode. DFT relaxations from its two sides gave the structures before and after it. Those could stop at 0.05 eV/Å, so either may be a shelf and no true minimum.", "top_above_the_reactants_eV": {"rev-vdW-DF2": 0.88, "r²SCAN+rVV10": 0.93, "optB88-vdW": 0.98, "RPBE": 0.97, "range": "0.10 eV, 11% of their mean size (0.10 eV without RPBE)"}, "reaction_energy_eV": {"rev-vdW-DF2": -0.13, "r²SCAN+rVV10": -0.19, "optB88-vdW": -0.13, "RPBE": -0.02, "range": "0.17 eV, 145% of their mean size (0.06 eV without RPBE)", "signs": "too near zero to tell"}, "rates": {"about": "By transition-state theory, at kT/h over the highest in free energy of the top and the two sides, with no tunnelling, diffusion or count of equivalent paths. Where two fragments meet, a constant is per site, and is to be multiplied by both coverages. The adsorbate's atoms vibrate harmonically on a rigid slab, with imaginary modes and those under 50 cm⁻¹ raised to that, which understates the entropy of what is loosely bound.", "°C": [200, 300, 400], "forward": {"rev-vdW-DF2_zero_point_change_to_the_top_eV": -0.16, "rev-vdW-DF2_prefactor_over_the_top_at_300_°C_per_s": "3.0e+12", "log10_rate_constant_per_s": {"rev-vdW-DF2": [4.7, 6.1, 7.1], "r²SCAN+rVV10": [4.2, 5.7, 6.7], "optB88-vdW": [3.7, 5.3, 6.4], "RPBE": [3.8, 5.4, 6.5], "range": [1.0, 0.8, 0.7], "range_without_RPBE": [1.0, 0.8, 0.7]}}, "backward": {"rev-vdW-DF2_zero_point_change_to_the_top_eV": -0.05, "rev-vdW-DF2_prefactor_over_the_top_at_300_°C_per_s": "5.3e+13", "log10_rate_constant_per_s": {"rev-vdW-DF2": [3.3, 5.2, 6.5], "r²SCAN+rVV10": [2.2, 4.3, 5.7], "optB88-vdW": [2.4, 4.5, 5.9], "RPBE": [3.7, 5.5, 6.8], "range": [1.5, 1.2, 1.1], "range_without_RPBE": [1.1, 0.9, 0.8]}}}, "in_rev-vdW-DF2": {"apart": {"W(N(CH3)2)*": "W to 5 Si and 2 W", "W(CH3NCH2)*": "W to 5 Si and 2 W; C to 1 Si", "H*": "H to 1 Si"}, "along_the_path": {"before": {"eV_against_the_top_on_the_structures_mesh": -0.88, "parting_C7–H9_Å": 1.1, "bonded": "W to 5 Si and 2 W"}, "top": {"eV_against_the_top_on_the_structures_mesh": 0.0, "parting_C7–H9_Å": 1.79, "bonded": "W to 5 Si and 2 W; H to 1 Si"}, "after": {"eV_against_the_top_on_the_structures_mesh": -0.24, "parting_C7–H9_Å": 2.61, "bonded": "W to 5 Si and 2 W; H to 1 Si"}}, "at_the_top": {"bonds_to_the_slab_Å": {"W1–Si(s)": [2.52, 2.52, 2.56, 2.63, 2.67], "W1–W(s)": [3.25, 3.27], "H9–Si(s)": [1.87]}, "own_bonds_Å": {"W1–N6": 1.93, "C2–N6": 1.44, "W1–C7": 2.27, "N6–C7": 1.41, "W1–H9": 1.78}, "bader_charge_e": 0.09, "bader_charges_e": {"W1": 0.77, "C2": 0.37, "N6": -1.13, "C7": 0.21}, "work_function_eV": {"clean": 4.63, "with_it": 3.99}, "d_band_centre_of_the_bonded_atoms_when_clean_eV": -0.31, "largest_move_of_a_slab_atom_Å": 0.33, "wavenumbers_cm-1": "529i 22 42 94 119 124 164 175 202 281 459 547 599 796 950 991 1056 1119 1155 1263 1389 1424 1431 1455 1711 2891 2925 2943 2992 3010", "structure_Å": "W1 0.00 0.00 0.82; C2 -1.39 -1.01 3.57; H3 -0.84 -1.70 4.23; H4 -2.16 -1.57 3.02; H5 -1.88 -0.25 4.22; N6 -0.49 -0.37 2.64; C7 0.62 0.43 2.95; H8 0.42 1.42 3.40; H9 1.23 1.14 1.43; H10 1.52 -0.07 3.34; Si(s) 0.02 0.01 -1.82; W(s) -0.75 2.44 -1.19; W(s) 2.46 -0.75 -1.20; Si(s) -1.63 -1.65 -0.50; Si(s) 1.63 1.60 -0.34; Si(s) -2.26 0.77 0.01; Si(s) 0.79 -2.26 0.03"}}, "run_times": ["a search for a fragment's poses with the learned potential PET-MAD (94 atoms): 858 s on 16 vCPUs (Intel Xeon).", "a search for a step's saddles with the learned potential PET-MAD (94 atoms): 1,582 s on 16 vCPUs (Intel Xeon).", "rev-vdW-DF2 search for a saddle and its ends in our DFT code, with the learned potential PET-MAD choosing the steps, 2 runs (94 atoms): 527 to 2,678 s each on 16 vCPUs (AMD EPYC, Intel Xeon).", "rev-vdW-DF2 relaxation of a slab in our DFT code (84 atoms): 26 s on 16 vCPUs (AMD EPYC).", "rev-vdW-DF2 single point on a slab in our DFT code, with a search for lower electronic states, 3 runs (84 to 94 atoms): 15 to 383 s each on 16 vCPUs (AMD EPYC, Intel Xeon).", "r²SCAN+rVV10 single point on a slab in our DFT code, with a search for lower electronic states, 2 runs (84 to 94 atoms): 90 to 132 s each on 16 vCPUs (AMD EPYC).", "optB88-vdW single point on a slab in our DFT code, with a search for lower electronic states, 2 runs (84 to 94 atoms): 30 to 77 s each on 16 vCPUs (AMD EPYC, Intel Xeon).", "RPBE single point on a slab in our DFT code, with a search for lower electronic states, 2 runs (84 to 94 atoms): 39 to 44 s each on 16 vCPUs (AMD EPYC, Intel Xeon).", "searches for saddles and their ends with a learned potential, and not DFT (94 atoms): 20 s on one shared H100.", "rev-vdW-DF2 force constants of an adsorbate by finite differences in our DFT code, 2 runs (94 atoms): 1,194 to 1,279 s each on 16 vCPUs (Intel Xeon)."]}